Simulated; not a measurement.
{"formula": "KNa4Cu3Cl12", "space_group": "Im-3", "property": "Bader charges", "method": {"name": "r²SCAN, with Bader's analysis of the density", "program": "our DFT code", "known_error": "In our tests on over 100 crystals, our DFT code's and VASP's mean charges of an element differed by 0.01 e in the median, and by about 0.3 e at most, in perchlorates, where our DFT code's match a calculation with all the electrons."}, "notes": ["A Bader charge is not an oxidation state: in a salt it's usually smaller, and in an alloy it also counts how the atoms share the space.", "Our own script averages the atoms' charges, and gives any maximum of the density on a bond between two like atoms of a non-metal or metalloid to those atoms.", "Electrons between the atoms, as in an electride, count as an atom's unless the density has a maximum there.", "The remaining notes are on the crystal's structure and ground state.", "Without a U, r²SCAN can turn an insulating oxide or halide with moments into a metal.", "r²SCAN can give a metal moments that are too large, or that the real one lacks, and can choose the wrong order."], "caution": "The crystal's structure or ground state is in some doubt; see the notes after the results.", "values": {"mean_charges_e": {"K": 0.9, "Na": 0.88, "Cu": 1.02, "Cl": -0.62}, "mean_basin_volumes_Å3": {"K": 24.5, "Na": 8.9, "Cu": 13.2, "Cl": 31.3}}, "structure": {"cell": {"a": 9.829}, "sites": [["K", "2a", 0, 0, 0], ["Na", "8c", 0.25, 0.25, 0.25], ["Cu", "6b", 0, 0.5, 0.5], ["Cl", "24g", 0, 0.1586, 0.3354]], "relaxed_in": "r²SCAN", "starting_structure": "a calculated one from the Alexandria database"}, "ground_state": {"method": "r²SCAN", "program": "our DFT code", "energy_above_hull_meV_per_atom": 54, "magnetic_order": "ferromagnetic", "kind_of_order_is_decided_in_this_method": false}, "notes_on_the_results": {"notes": ["The remaining notes are on the crystal's structure and ground state.", "The magnetic order is undecided, since the lowest states are too close to rank with confidence.", "The ground state's Fermi level lies less than 0.1 eV above a gap of about 0.5 eV, with 2 electrons between them for every 20 atoms, and less than 0.1 eV below a gap of about 0.9 eV, with 1 hole between them for every 20 atoms."]}, "run_times": {"this_property": ["Our DFT code, r²SCAN single point with Bader charges (20 atoms, 6×6×6 k-mesh, spin-polarised): 48 s on 16 vCPUs (Intel Xeon)."]}}